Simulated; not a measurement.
{"formula": "GaAl2As3", "space_group": "Cc", "property": "point defect", "of": {"defect": "Mg on Al's site", "site": ["Al", "4a", 0.4993, 0.0834, 0.4999]}, "method": {"name": "r²SCAN supercell at one k-point, searched from several starting structures in PBEsol, corrected for its size, and set against HSE06's band edges", "program": "VASP 6.6.1, with our DFT code for the band edges and the permittivity, and pydefect 0.10.1 for the correction", "known_error": "Twenty-four acceptors' levels were 0.26 eV from measured ones on average, and mostly too deep; formation energies were 0.5 eV off for Schottky and Frenkel pairs, nearly all in halides, and a like calculation of neutral oxygen vacancies was 0.8 eV off."}, "notes": ["Only the nearest neighbours are listed, so longer bonds may be left out.", "The remaining notes are on the crystal's structure and ground state.", "The gap in r²SCAN is typically 20 to 30% too narrow, by our tests."], "values": {"host_band_gap_eV": 2.08, "stable_charges": [0, -1], "transition_levels": [{"charges": "0/-1", "above_valence_band_eV": 0.05, "below_conduction_band_eV": 2.03, "kind": "shallow acceptor"}], "formation_energy_with_fermi_level_at_valence_band_top_eV": {"0": 1.31, "-1": 1.36}, "formation_energy_with_fermi_level_in_mid_gap_eV": 0.32, "growth_for_these_energies": {"favours_the_defect": "most", "chemical_potentials_from_elements_at_0_K_eV": {"Mg": -1.28, "Al": -1.19}, "in_equilibrium_with": ["solid AlAs from the Materials Project", "solid Mg₃As₂ from the Materials Project", "solid MgAs₄ from the Materials Project"]}}, "structure": {"cell": {"a": 6.948, "b": 12.043, "c": 6.948, "beta": 109.41}, "sites": [["Ga", "4a", 0, 0.0831, 0], ["Al", "4a", 0.0001, 0.2499, 0.4999], ["Al", "4a", 0.4993, 0.0834, 0.4999], ["As", "4a", 0.3745, 0.4166, 0.1248], ["As", "4a", 0.3749, 0.2501, 0.6251], ["As", "4a", 0.3752, 0.0834, 0.125]], "relaxed_in": "r²SCAN", "starting_structure": "a calculated one from the Alexandria database"}, "ground_state": {"method": "r²SCAN", "program": "our DFT code", "energy_above_hull_meV_per_atom": 3, "magnetic_order": "none"}, "notes_on_the_results": {"notes": ["Charges from +1 to −1 were calculated, in a supercell of 48 atoms whose images lie 10.6 Å apart. There, at one mean-value k-point, away from Γ, VASP relaxed nine defect structures with PBEsol, and then, with r²SCAN, the best at each charge that the defect held. A relaxation stops, often at its first step in the second functional, once it is predicted to gain under 4 meV more in the first or 8 meV in the second, and that gain is counted. One that runs out of steps may have up to 50 meV left. The size correction (after Kumagai and Oba) uses a static permittivity of 11.2. Of two sites it is on the one that is lowest at a charge of −1, by 0.00 eV in PBEsol. Its other charges were started only there, and on another site its levels may differ.", "Aligned by the mean electrostatic potential, HSE06's valence-band top lies 0.21 eV below r²SCAN's, and its conduction-band bottom 0.08 eV above r²SCAN's, whose gap is 1.79 eV with the supercell's settings. Unless it is said below, a deep level stays put while those edges move, so its depth changes by that edge's shift.", "The level (0/−1) is shallow: no deeper state of its hole was found by a search that began in PBEsol, and a hydrogen-like model with a calculated band mass of 0.44 free-electron masses binds it by roughly 0.048 eV.", "At a charge of −1, it has 4 As at 2.54 Å, where Al had 4 As at 2.46 Å.", "These energies put the crystal 3 meV per atom above its competing phases of other formulas, which is within the functional's error, so it is taken as level with them, which narrows the chemical potentials' range or fixes them.", "With the Fermi level less than 0.71 eV below the conduction-band bottom its energy is below zero, so it would form until it had pushed the Fermi level back."]}, "run_times": {"this_property": ["Our DFT code, r²SCAN single point (12 atoms, 36 k-points): 12 s on 4 vCPUs (AMD EPYC).", "Our DFT code, HSE06 single point with band energies (12 atoms, 36 k-points, bands at 1 k-point): 69 s on 16 vCPUs (AMD EPYC).", "Our DFT code, r²SCAN single point with band energies (12 atoms, 80 k-points, bands at 4 k-points): 15 s on 4 vCPUs (AMD EPYC).", "Our DFT code, r²SCAN DFPT Γ-point phonons, permittivity and Born charges with their ground state (12 atoms, 4×4×4 k-mesh, 6×6×6 k-mesh for the density and further k-points of its own for the field's response): 83 s on 16 vCPUs (AMD EPYC).", "pydefect, finite-size charge corrections, 8 runs: 2 to 3 s each on 4 vCPUs (AMD EPYC), summing to 18 s.", "Its runs, timed or not, include those on the perfect crystal, and any on an element, but not those behind its hull of competing phases."]}}